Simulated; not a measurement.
{"material": "amorphous Ge₁₉Se₅₅Te₂₆", "family": "infrared chalcogenide glasses", "design": {"base": "Se", "second": "Ge", "second_percent": 19, "third": "Te", "third_percent": 26, "fourth": null, "fourth_percent": 0}, "nominal_atomic_percent": {"Ge": 19.0, "Se": 55.0, "Te": 26.0}, "method": "One cell of this glass, which learned potentials quenched from the melt and DFT then relaxed. One cell's values scatter about the glass's. The melts were cooled under a load, which was chosen to bring six trial glasses near their measured densities. So fast a quench leaves more disorder than a real glass has, and the composition may really crystallise or unmix. VASP then calculated the cells in r²SCAN+rVV10 at one k-point, without spin. A cell counts as relaxed if no force is over 0.15 eV/Å. A learned potential proposes how the ions follow a strain or a field, and directions in which it slides are pinned. That can leave one cell's modulus a fifth too high. The moduli are Voigt's averages, an upper bound. Neighbours are counted within 0.4 Å of the sum of their covalent radii but not across four-membered rings, and their means are over the atoms. The mean bond length averages each kind of bond's median. The formation energy is from the elements' crystals and molecules, whose runs had their own cutoff and k-meshes, with no correction. The electrons' responses are plain r²SCAN's. The spectrum is of independent electrons on a finer mesh, with the empty bands raised by HSE06's shift. Tauc's line is fitted where α is 100,000 to 400,000 per cm. The index is at 1550 nm, from that spectrum alone. The index leaves out the defects' absorption, below the Tauc gap or under 0.25 eV in r²SCAN. A nearly gapless cell's index can be a fifth from the others'.", "check_against_measurements": {"summary": "Against measurements on chalcogenide films and glasses, this method's mean error, and its root-mean-square error in a change, were: density 3% low and 4% (32 cases, and 1 with no value); Young's modulus 14% low and 20% (32 cases); index 7% high and 11% (18 cases); dielectric constant κ 4% high and 24% (8 cases, and 2 with no value); Tauc gap 22% low and 29% (27 cases). Over amorphous materials of all sorts, they were 1% high and 2% for 50 bond lengths, and 1% high and 13% for 53 coordination numbers. Between like materials the Tauc gap did no better than predicting no change. There were too few cases to judge dielectric constant κ. No formation energy or thermal conductivity was compared.", "properties": {"density": {"bar": "met", "least_change_taken_as_resolved": "10%"}, "Young's modulus": {"bar": "missed, with an error in a change of 20%, against a bar of 13% and 44% for predicting no change", "least_change_taken_as_resolved": "22%"}, "refractive index": {"bar": "missed, with an error in a change of 11%, against a bar of 3.5% and 22% for predicting no change", "least_change_taken_as_resolved": "13%"}, "mean bond length": {"bar": "missed, with an error in a change of 2.7% among films, against a bar of 2% and 22% for predicting no change", "least_change_taken_as_resolved": "4%"}, "mean coordination number": {"bar": "missed, with an error in a change of 13% (15% among films), against a bar of 10% and 69% for predicting no change", "least_change_taken_as_resolved": "17%"}}, "failed": {"Tauc gap, between like materials": "an error in a change of 29%, against a bar of 9% and 24% for predicting no change"}}, "atoms_in_the_cell": {"Ge": 19, "Se": 55, "Te": 26}, "density_g_per_cm3": 4.657, "youngs_modulus_gpa": 16.071, "mean_coordination": 2.38, "mean_bond_length_angstrom": 2.471, "formation_energy_ev_per_atom": -0.073, "static_dielectric_constant": 11.446, "refractive_index": 2.888, "tauc_gap_ev": 1.168, "bulk_modulus_gpa": 11.34, "shear_modulus_gpa": 6.358, "electronic_dielectric_constant": 7.963, "hse06_gap_between_levels_at_gamma_ev": 1.392, "failures": [], "structure_from_the_learned_potential": {"cubic_cell_side_angstrom": 14.772, "positions_angstrom": {"Ge": [[1.318, 5.928, 5.303], [6.799, 11.28, 5.395], [13.073, 2.293, 9.033], [9.138, 14.027, 14.715], [10.696, 11.089, 13.178], [3.94, 11.878, 7.416], [4.085, 9.422, 0.225], [7.079, 13.278, 8.449], [11.525, 0.054, 6.53], [0.233, 10.734, 8.34], [0.108, 4.71, 8.548], [9.713, 9.918, 4.015], [2.413, 0.148, 0.399], [6.746, 4.467, 5.972], [8.615, 13.214, 11.16], [6.409, 3.684, 10.933], [12.828, 8.178, 12.489], [4.18, 12.228, 13.859], [12.33, 12.022, 6.089]], "Se": [[13.555, 14.0, 5.529], [10.803, 4.118, 3.338], [12.906, 10.288, 13.592], [0.733, 14.122, 1.921], [5.511, 5.9, 11.134], [7.28, 9.381, 6.758], [11.126, 11.834, 4.014], [1.621, 12.275, 7.111], [8.399, 0.154, 9.523], [3.223, 0.355, 4.215], [11.066, 12.918, 7.859], [1.713, 12.078, 2.617], [7.431, 11.482, 10.004], [9.385, 9.246, 12.371], [3.936, 9.687, 2.553], [2.436, 8.026, 5.463], [10.0, 0.482, 4.725], [12.547, 8.35, 10.133], [13.334, 9.988, 6.765], [5.485, 2.698, 8.934], [2.345, 10.711, 13.976], [10.053, 11.915, 0.544], [10.852, 0.813, 14.178], [10.912, 12.808, 11.567], [7.417, 13.861, 13.091], [3.93, 7.232, 14.068], [5.935, 10.665, 14.074], [14.419, 6.404, 6.948], [13.418, 0.832, 10.86], [9.303, 2.537, 13.906], [6.224, 3.184, 3.994], [5.736, 2.464, 12.857], [1.219, 8.698, 9.057], [14.245, 11.896, 10.254], [4.677, 9.905, 8.496], [4.388, 13.725, 0.927], [4.769, 13.904, 8.381], [0.382, 7.621, 12.711], [11.19, 2.054, 7.679], [11.997, 5.315, 4.971], [11.416, 6.439, 13.415], [9.588, 9.423, 6.37], [7.588, 10.713, 3.252], [4.87, 5.785, 6.614], [0.296, 2.469, 7.722], [8.766, 3.691, 10.892], [4.009, 13.552, 11.903], [14.77, 5.349, 3.366], [7.414, 2.808, 7.588], [8.56, 8.477, 0.636], [7.934, 13.164, 6.237], [12.784, 4.553, 9.697], [8.364, 6.211, 5.732], [2.413, 2.9, 10.868], [4.498, 11.679, 5.121]], "Te": [[7.949, 6.155, 14.514], [3.475, 3.654, 13.1], [0.231, 5.059, 12.659], [13.969, 11.381, 2.804], [0.027, 8.292, 0.953], [10.423, 5.49, 7.041], [11.709, 1.743, 3.336], [2.303, 2.692, 1.101], [9.277, 6.236, 10.334], [0.282, 14.21, 9.427], [7.792, 0.099, 1.999], [5.227, 1.263, 5.475], [8.24, 2.796, 1.484], [1.39, 2.178, 3.895], [4.571, 7.657, 4.183], [13.058, 4.847, 14.59], [2.989, 3.978, 5.618], [10.652, 8.288, 2.18], [6.85, 6.598, 9.063], [5.462, 5.844, 0.836], [1.706, 6.195, 1.62], [2.308, 5.302, 9.821], [10.166, 9.359, 9.908], [1.783, 14.553, 12.62], [3.03, 9.823, 10.449], [13.939, 8.771, 3.578]]}}, "structure_relaxed_by_dft": {"cubic_cell_side_angstrom": 14.772, "positions_angstrom": {"Ge": [[1.126, 6.031, 5.291], [6.742, 11.089, 5.302], [13.198, 2.301, 9.218], [9.314, 14.202, 0.066], [10.834, 11.252, 13.365], [3.923, 11.792, 7.291], [4.266, 9.364, 0.216], [6.93, 13.075, 8.618], [11.298, 0.141, 6.871], [0.317, 10.713, 8.427], [0.102, 4.79, 8.562], [9.798, 10.015, 4.036], [2.399, 0.121, 0.167], [6.463, 4.263, 5.671], [8.532, 13.217, 11.349], [6.484, 3.855, 10.773], [13.022, 8.358, 12.599], [4.321, 12.225, 13.86], [12.259, 12.074, 6.534]], "Se": [[13.392, 14.116, 5.942], [11.086, 3.729, 3.059], [13.094, 10.52, 13.639], [0.555, 13.473, 0.722], [5.621, 6.07, 11.059], [7.081, 8.77, 5.877], [11.177, 11.923, 4.411], [1.582, 12.123, 6.946], [8.138, 0.075, 9.642], [3.009, 14.769, 4.211], [10.933, 12.986, 8.246], [1.607, 12.102, 2.366], [7.268, 11.429, 10.341], [9.535, 9.359, 12.608], [4.256, 9.715, 2.551], [2.227, 8.143, 5.305], [9.822, 0.515, 5.026], [12.695, 8.605, 10.259], [13.26, 9.993, 7.045], [5.422, 2.767, 8.886], [2.524, 10.653, 13.926], [10.381, 12.181, 0.729], [10.806, 1.176, 14.15], [10.877, 12.911, 11.663], [7.487, 13.908, 13.341], [4.01, 7.181, 14.119], [6.104, 10.699, 14.176], [14.252, 6.466, 7.0], [13.825, 0.774, 10.937], [8.989, 2.612, 13.799], [5.819, 2.872, 3.849], [5.825, 2.578, 12.689], [1.35, 8.731, 9.224], [14.456, 12.029, 10.286], [4.803, 9.865, 8.342], [4.37, 13.787, 0.883], [4.658, 13.794, 8.358], [0.579, 7.78, 12.824], [11.064, 2.025, 8.275], [11.883, 4.954, 4.939], [11.563, 6.566, 13.333], [9.428, 9.071, 6.205], [7.853, 11.138, 3.198], [4.664, 5.589, 6.561], [0.208, 2.554, 7.649], [8.826, 3.839, 10.485], [4.356, 13.458, 11.839], [14.66, 5.363, 3.345], [7.239, 2.722, 7.371], [8.408, 8.528, 0.804], [7.981, 12.688, 6.535], [12.932, 4.538, 9.931], [8.153, 5.787, 5.051], [2.531, 3.027, 10.786], [4.483, 11.716, 4.985]], "Te": [[8.049, 6.185, 14.666], [3.595, 3.791, 13.03], [0.356, 5.229, 12.63], [14.1, 11.798, 3.475], [14.718, 8.447, 1.014], [9.941, 4.569, 6.512], [11.721, 1.34, 3.516], [2.119, 2.537, 1.208], [9.378, 6.454, 10.271], [0.56, 14.24, 9.302], [7.877, 0.171, 2.09], [4.931, 1.08, 5.544], [8.061, 2.882, 1.411], [1.134, 1.651, 3.684], [4.46, 7.683, 4.194], [13.17, 4.975, 14.536], [2.762, 4.039, 5.615], [10.816, 8.586, 2.088], [6.967, 6.964, 9.081], [5.521, 5.716, 0.84], [1.609, 6.327, 1.722], [2.358, 5.412, 9.694], [10.258, 9.513, 10.142], [2.22, 0.02, 12.279], [3.248, 9.959, 10.391], [13.663, 9.019, 3.516]]}}, "run_times": ["melt and quench on a learned NEP in LAMMPS, and an anneal on PET-MAD-S 1.6, 6 runs (100 atoms): 898 to 1,143 s each on 4 vCPUs (AMD EPYC).", "r²SCAN+rVV10 relaxation in VASP, 6 runs (100 atoms): 620 to 1,621 s each on 16 vCPUs (AMD EPYC, Intel Xeon).", "r²SCAN response to a field in VASP, 2 runs (100 atoms): 2,414 to 3,370 s each on 16 vCPUs (AMD EPYC, Intel Xeon).", "r²SCAN+rVV10 force constants in VASP, 2 runs (100 atoms): 547 to 558 s each on 16 vCPUs (AMD EPYC, Intel Xeon).", "r²SCAN+rVV10 elastic constants in VASP, 5 runs (100 atoms): 773 to 1,273 s each on 16 vCPUs (AMD EPYC, Intel Xeon).", "HSE06 levels in VASP, 4 runs (100 atoms): 212 to 335 s each on 16 vCPUs (AMD EPYC, Intel Xeon).", "r²SCAN optical spectrum in VASP, 4 runs (100 atoms): 642 to 953 s each on 16 vCPUs (AMD EPYC).", "r²SCAN+rVV10 elastic constants in VASP, with no result: 1,542 s on 16 vCPUs (AMD EPYC).", "r²SCAN response to a field in VASP, with no result, 2 runs: 151 to 3,711 s each on 16 vCPUs (AMD EPYC, Intel Xeon)."]}